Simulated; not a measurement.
{"formula": "Cs2LiCmCl6", "space_group": "Fm-3m", "property": "refractive index and optical absorption", "method": {"name": "r²SCAN+rVV10 by independent particles, moved to HSE06's gap, without excitons, local fields, phonons or spin–orbit coupling", "program": "dft", "known_error": "We have no test on magnets, and in our tests on 54 other crystals with direct gaps over 1.2 eV, it missed the refractive index measured below the gap by 3% on average."}, "notes": ["In a magnet one shift for all transitions is crude, and those within an ion's own shell, which colour many such crystals, are missing. If p, d or f levels of Cm form a band edge, spin–orbit coupling mixes them, which can brighten a weak or forbidden transition, though not one that parity forbids. r²SCAN+rVV10 misplaces the f levels of Cm, so the transitions from or to them are unreliable.", "Spin–orbit coupling, which is left out, narrows the band gap by an estimated 0.49 eV, and may move the onsets by as much.", "The onsets share the error of HSE06's gap. We have no test on such magnets, and in our tests on four magnetic dioxides of actinides HSE06 missed the measured gap by 0.3 eV on average.", "The remaining notes are on the crystal's structure and ground state.", "Nearly all the compounds of Cm from which the hull is built are copies of like elements' compounds, so a missing competing phase is likelier than usual.", "The gap of a halide in r²SCAN+rVV10 is typically 25 to 35% too narrow, by our tests.", "With spin–orbit coupling a gap in r²SCAN+rVV10 is usually too narrow, so it needn't be nearer the real one than the gap without.", "r²SCAN+rVV10 can choose the wrong magnetic order, or give one to a crystal that really has none."], "caution": "The crystal's structure or ground state is in some doubt; see the notes after the results.", "structure": {"cell": {"a": 10.49}, "sites": [["Cs", "8c", 0.25, 0.25, 0.25], ["Li", "4a", 0, 0, 0], ["Cm", "4b", 0.5, 0.5, 0.5], ["Cl", "24e", 0.244, 0, 0]], "relaxed_in": "r²SCAN+rVV10", "starting_structure": "a guess, made by putting other elements into another crystal's structure, with its cell estimated from like compounds, by learned potentials and a fit to DFT's volumes"}, "values": {"refractive_index_at_long_wavelengths": 1.71, "electronic_permittivity": 2.92, "refractive_index_at_589_nm": 1.73, "abbe_number": 50, "onset_of_direct_absorption_at_1_per_μm_eV": 6.25, "onset_above_band_gap_eV": 0.16, "onset_of_direct_absorption_at_10_per_μm_eV": 6.46, "direct_absorption_at_589_nm_per_μm": 0, "efficiency_of_an_ideal_solar_cell_0.5_μm_thick_by_direct_absorption_percent": 0.0}, "ground_state": {"method": "r²SCAN+rVV10", "program": "dft", "energy_above_hull_meV_per_atom": 0, "magnetic_order": "ferromagnetic", "kind_of_order_is_decided_in_this_method": false}, "notes_on_the_results": {"notes": ["Every transition is moved up by 1.60 eV, which makes the least direct gap 6.10 eV, as in HSE06. That is also its band gap.", "The transition across r²SCAN+rVV10's least direct gap, at Γ, is forbidden or nearly so: its Kane energy 2|p|²/m is under 0.01 eV. The first transition at that point whose mean Kane energy is 1 eV or more lies 0.33 eV higher.", "Up to 13 eV, the mean ε₂, smoothed by 0.1 eV, has 5 peaks, of which the lowest in energy and the most prominent are 1.9 at 7.1 eV, 2.0 at 7.5 eV, 4.1 at 10.2 eV and 4.2 at 12.0 eV.", "The remaining notes are on the crystal's structure and ground state.", "The magnetic order is undecided, since the lowest states are too close to rank with confidence. The spins lie 7.4 Å or more apart and hardly couple, so they would be paramagnetic at all but the lowest temperatures."]}, "run_times": {"this_property": ["HSE06 single point with band energies (10 atoms, 16 k-points, bands at 3 k-points, spin-polarised): 44 s on 16 vCPUs (AMD EPYC).", "r²SCAN+rVV10 single point with independent-particle optics, 2 runs (10 atoms, 128 k-points, spin-polarised): 48 s (1 k-point for the optics, 38 empty bands) and 5.0 min (64 empty bands, k·p interpolation between the k-points) on 4 vCPUs (AMD EPYC).", "Together these used 35 vCPU-minutes."]}}